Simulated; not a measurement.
{"formula": "BN", "crystal": "cubic BN", "space_group": "F-43m", "property": "how much a point defect lowers the lattice thermal conductivity", "of": {"defect": "Ga on B's site", "site": "4a (0, 0, 0)", "charge": 0, "unpaired_electrons": 0, "guest's_distance_from_that_site_in_r²SCAN_Å": 0.0, "masses_amu": {"Ga": 69.7, "B": 10.8}, "1e20_per_cm3_as_percent_of_the_atoms": 0.059}, "series": ["Defects on B's site in cubic BN, at a charge of 0, as scatterers of heat", "Ga on B's site in cubic BN, at each charge, as a scatterer of heat", "Ga on B's site in different crystals, at a charge of 0, as a scatterer of heat"], "method": {"programs": "VASP 6.6.1 for the forces, phono3py 4.13 for three-phonon scattering and the Boltzmann equation, FourPhonon 1.3 for four-phonon scattering, and our own scripts for the sum over the three lowest branches, isotope scattering (by Tamura's formula), relaxations, force constants and T-matrix", "steps": ["The defect's spin and starting structure were taken from a separate search of ours in VASP, among several structures. By that search's energies in r²SCAN, set against HSE06's band edges, this is its stable charge for Fermi levels from 0 to 5.79 eV above the valence-band top, in a gap of 5.79 eV.", "It was relaxed in r²SCAN in supercells of 64 and 216 sites, and from r²SCAN's structure in HSE06 and in PBEsol in 64, each at that method's own lattice constants. Since one k-point can distort a defect in the small supercell, r²SCAN relaxed it there with 4 symmetric ones, and the force that one alone then leaves was taken out of the other two methods' relaxations. Its distances and stretching constants are given for the large supercell in r²SCAN, and for the small one in the other two.", "In each of those, force constants were calculated for the guest and its first neighbours, and for any far-moved or spin-bearing atoms and their neighbours, by moves of ±0.02 Å, with symmetry used for equivalent atoms. In r²SCAN's small supercell that was done for the nearest 17 atoms, out to about the second neighbours, and every method takes the outer ones' part from there. HSE06 and PBEsol take the change from the small supercell to the large one from r²SCAN. Further out, to about 7 Å, the change in the force constants comes from the defect's strain and the pure crystal's third-order constants.", "Each phonon's rate of scattering is the T-matrix's, which holds to all orders for one defect in an endless crystal (after Mingo and others, 2010). It's averaged over the defect's orientations, multiplied by the concentration, and added to the phonon's other rates. A rate that is given for a frequency is a weighted mean over the phonons within about 12% of it, each scaled to it as the fourth power (or within about 20% and as the square, for the pure crystal's). So near a sharp resonance it can be far from the rate at that very frequency. Mass and bonds interfere, so their separate parts don't add up to the whole. A resonance here is a frequency at which one scattering channel's phase shift rises through an odd multiple of π/2, where that channel scatters as strongly as it can. It may be sharp or very broad, and is counted only if the shift goes on by at least 0.1π before it falls back. The shifts are found with the crystal's spectrum smoothed over about 0.2% of its highest frequency, so a resonance that needs a sharper feature of that spectrum, such as a flat band's edge, isn't counted. In 200 tests on coarser grids of frequencies and wavevectors, 96% gave the same result within 3%. In the others the lowest resonance moved by up to 60%, or was found on only one grid.", "The pure crystal was relaxed in each method, at 0 K and with no thermal expansion. HSE06's was relaxed in r²SCAN with the hybrid's change in the forces and stress added, as found in a supercell of 64 atoms.", "Its harmonic force constants come from moving each atom by ±0.02 Å, in r²SCAN in a supercell of 216 atoms. HSE06's and PBEsol's are those, plus the method's own difference from r²SCAN in 64 atoms. Each supercell has one k-point, away from Γ, and a cutoff of 420 eV. The dipoles' long-range part has VASP's Born charges in PBEsol, and the electronic permittivity in r²SCAN from our DFT code. It's multiplied by 0.97 in HSE06 and 0.83 in PBEsol, as fitted to their distant force constants.", "Its third- and fourth-order constants were fitted to the forces in small, randomly shaken supercells, in r²SCAN and in PBEsol. HSE06 has no fit of its own. It takes r²SCAN's, with the third order multiplied by 1.06, the ratio of the two methods' cubic forces in one shaken supercell.", "The conductivity is the lattice's alone, with three-phonon, four-phonon and natural isotope scattering, and is a mean over directions unless one is named. Relaxation times were summed over a mesh of 29,791 wavevectors, except in the three lowest branches, which our own script summed over 6,000 distinct ones that crowd towards Γ. There the three- and four-phonon rates are interpolated, with the three-phonon ones near Γ calculated on meshes two and four times as fine. For longer waves than were calculated, both are taken to fall as the square of the frequency. What the full solution of the Boltzmann equation adds to the relaxation times' result was taken from a mesh of 9,261 wavevectors, and the tunnelling between branches was added."], "known_error": "This method missed our pass mark against measurements at 300 K. For 11 impurities that give few free carriers, r²SCAN's added thermal resistivity is typically off by a factor of 1.6, either way, where the mark was 1.5. The worst three are off by 2.5 to 3, and the conductivity itself typically by 22%. Of 21 pairs of their samples that differ clearly, 15 are in the right order. A twelfth impurity gave no result. The change in the force constants is cut off beyond the nearest atoms, in every method alike. Against r²SCAN's own forces for a frozen sound wave, on ten dopants, that put the bonds' part of the scattering off by about 10% in the middle of the acoustic band, and by a typical factor of 1.5 (2.7 at worst) at the lowest frequencies tested, either way. Against published calculations of 12 defects, r²SCAN's added resistivity is within 40% for nine. For three shallow dopants it's about two to four times smaller than theirs, which we haven't explained."}, "results": {"r²SCAN": {"mean_conductivity_at_300_K_W_per_m_K": {"pure": 788, "1e17 per cm³": 784, "1e18 per cm³": 756, "1e19 per cm³": 625, "1e20 per cm³": 331, "1e21 per cm³": 103}, "defects_per_cm3_that_lower_it_by": {"a tenth": 3.2e+18, "half": 6.4e+19}, "with_1e20_defects_per_cm3": {"fall_at_300_K_percent": 58, "added_thermal_resistivity_at_300_K_m_K_per_kW": 1.8, "conductivity_at_300_K_with_part_of_the_scattering_W_per_m_K": {"the change of mass alone": 340, "the change of the bonds alone": 523}, "other_conductivities_W_per_m_K": {"at 200 K": {"pure": 1530, "with_defects": 471}, "at 400 K": {"pure": 588, "with_defects": 299}, "at 600 K": {"pure": 414, "with_defects": 256}, "with boundaries that limit free paths to 20 nm, at 300 K": {"pure": 67.5, "with_defects": 56.6}, "with boundaries that limit free paths to 100 nm, at 300 K": {"pure": 216, "with_defects": 137}, "with boundaries that limit free paths to 1000 nm, at 300 K": {"pure": 535, "with_defects": 230}}, "below_which_half_of_the_heat_is_carried_by_relaxation_times_at_300_K": {"frequency_THz": {"pure": 11}, "free_path_nm": {"pure": 270}}, "mean_scattering_rates_of_phonons_at_300_K_per_ns": {"3 THz": {"by_the_defects": 0.75, "by_their_mass_alone": 0.62, "by_their_bonds_alone": 0.041, "in_the_pure_crystal": 5.4}, "4 THz": {"by_the_defects": 3.4, "by_their_mass_alone": 2.5, "by_their_bonds_alone": 0.14, "in_the_pure_crystal": 9.0}, "6 THz": {"by_the_defects": 81, "by_their_mass_alone": 29, "by_their_bonds_alone": 0.83, "in_the_pure_crystal": 19}, "8 THz": {"by_the_defects": 510, "by_their_mass_alone": 390, "by_their_bonds_alone": 3.6, "in_the_pure_crystal": 27}, "12 THz": {"by_the_defects": 77, "by_their_mass_alone": 110, "by_their_bonds_alone": 47, "in_the_pure_crystal": 39}, "16 THz": {"by_the_defects": 89, "by_their_mass_alone": 64, "by_their_bonds_alone": 100, "in_the_pure_crystal": 69}}}, "lowest_resonance": {"frequency_THz": 7.4}, "the_guest's_neighbours": [{"to": "4 N", "distance_Å": 1.79, "stretching_constant_eV_per_Å2": 21.9}], "B's_neighbours_in_the_pure_crystal": [{"to": "4 N", "distance_Å": 1.56, "stretching_constant_eV_per_Å2": 9.3}], "principal_stiffnesses_against_moving_that_atom_alone_eV_per_Å2": {"Ga": [38.2, 38.2, 38.2], "B in the pure crystal": [33.1, 33.1, 33.1]}}, "HSE06": {"mean_conductivity_at_300_K_W_per_m_K": {"pure": 879, "1e17 per cm³": 874, "1e18 per cm³": 838, "1e19 per cm³": 685, "1e20 per cm³": 358, "1e21 per cm³": 113}, "defects_per_cm3_that_lower_it_by": {"a tenth": 2.8e+18, "half": 5.9e+19}, "with_1e20_defects_per_cm3": {"fall_at_300_K_percent": 59, "added_thermal_resistivity_at_300_K_m_K_per_kW": 1.7, "conductivity_at_300_K_with_part_of_the_scattering_W_per_m_K": {"the change of mass alone": 366, "the change of the bonds alone": 581}, "other_conductivities_W_per_m_K": {"at 200 K": {"pure": 1720, "with_defects": 516}, "at 400 K": {"pure": 651, "with_defects": 322}, "at 600 K": {"pure": 460, "with_defects": 278}, "with boundaries that limit free paths to 20 nm, at 300 K": {"pure": 69.4, "with_defects": 58.3}, "with boundaries that limit free paths to 100 nm, at 300 K": {"pure": 226, "with_defects": 143}, "with boundaries that limit free paths to 1000 nm, at 300 K": {"pure": 579, "with_defects": 243}}, "below_which_half_of_the_heat_is_carried_by_relaxation_times_at_300_K": {"frequency_THz": {"pure": 11}, "free_path_nm": {"pure": 310}}, "mean_scattering_rates_of_phonons_at_300_K_per_ns": {"3 THz": {"by_the_defects": 0.72, "by_their_mass_alone": 0.59, "by_their_bonds_alone": 0.041, "in_the_pure_crystal": 4.7}, "4 THz": {"by_the_defects": 3.2, "by_their_mass_alone": 2.3, "by_their_bonds_alone": 0.14, "in_the_pure_crystal": 8.4}, "6 THz": {"by_the_defects": 74, "by_their_mass_alone": 26, "by_their_bonds_alone": 0.81, "in_the_pure_crystal": 16}, "8 THz": {"by_the_defects": 530, "by_their_mass_alone": 340, "by_their_bonds_alone": 3.5, "in_the_pure_crystal": 23}, "12 THz": {"by_the_defects": 77, "by_their_mass_alone": 120, "by_their_bonds_alone": 45, "in_the_pure_crystal": 35}, "16 THz": {"by_the_defects": 89, "by_their_mass_alone": 66, "by_their_bonds_alone": 100, "in_the_pure_crystal": 65}}}, "lowest_resonance": {"frequency_THz": 7.4}, "the_guest's_neighbours": [{"to": "4 N", "distance_Å": 1.78, "stretching_constant_eV_per_Å2": 23.1}], "B's_neighbours_in_the_pure_crystal": [{"to": "4 N", "distance_Å": 1.56, "stretching_constant_eV_per_Å2": 10.5}], "principal_stiffnesses_against_moving_that_atom_alone_eV_per_Å2": {"Ga": [39.0, 39.0, 39.0], "B in the pure crystal": [34.8, 34.8, 34.8]}}, "PBEsol": {"mean_conductivity_at_300_K_W_per_m_K": {"pure": 844, "1e17 per cm³": 839, "1e18 per cm³": 806, "1e19 per cm³": 661, "1e20 per cm³": 348, "1e21 per cm³": 109}, "defects_per_cm3_that_lower_it_by": {"a tenth": 2.9e+18, "half": 6.1e+19}, "with_1e20_defects_per_cm3": {"fall_at_300_K_percent": 59, "added_thermal_resistivity_at_300_K_m_K_per_kW": 1.7, "conductivity_at_300_K_with_part_of_the_scattering_W_per_m_K": {"the change of mass alone": 353, "the change of the bonds alone": 562}, "other_conductivities_W_per_m_K": {"at 200 K": {"pure": 1640, "with_defects": 498}, "at 400 K": {"pure": 626, "with_defects": 312}, "at 600 K": {"pure": 436, "with_defects": 265}, "with boundaries that limit free paths to 20 nm, at 300 K": {"pure": 69.5, "with_defects": 58.4}, "with boundaries that limit free paths to 100 nm, at 300 K": {"pure": 225, "with_defects": 142}, "with boundaries that limit free paths to 1000 nm, at 300 K": {"pure": 566, "with_defects": 240}}, "below_which_half_of_the_heat_is_carried_by_relaxation_times_at_300_K": {"frequency_THz": {"pure": 11}, "free_path_nm": {"pure": 290}}, "mean_scattering_rates_of_phonons_at_300_K_per_ns": {"3 THz": {"by_the_defects": 0.8, "by_their_mass_alone": 0.66, "by_their_bonds_alone": 0.041, "in_the_pure_crystal": 5.2}, "4 THz": {"by_the_defects": 3.7, "by_their_mass_alone": 2.6, "by_their_bonds_alone": 0.14, "in_the_pure_crystal": 9.2}, "6 THz": {"by_the_defects": 100, "by_their_mass_alone": 32, "by_their_bonds_alone": 0.84, "in_the_pure_crystal": 17}, "8 THz": {"by_the_defects": 420, "by_their_mass_alone": 400, "by_their_bonds_alone": 3.7, "in_the_pure_crystal": 23}, "12 THz": {"by_the_defects": 73, "by_their_mass_alone": 100, "by_their_bonds_alone": 53, "in_the_pure_crystal": 37}, "16 THz": {"by_the_defects": 89, "by_their_mass_alone": 67, "by_their_bonds_alone": 92, "in_the_pure_crystal": 69}}}, "lowest_resonance": {"frequency_THz": 7.2}, "the_guest's_neighbours": [{"to": "4 N", "distance_Å": 1.78, "stretching_constant_eV_per_Å2": 21.9}], "B's_neighbours_in_the_pure_crystal": [{"to": "4 N", "distance_Å": 1.56, "stretching_constant_eV_per_Å2": 10.0}], "principal_stiffnesses_against_moving_that_atom_alone_eV_per_Å2": {"Ga": [36.9, 36.9, 36.9], "B in the pure crystal": [33.0, 33.0, 33.0]}}}, "agreement": "At 300 K, 1e20 of these defects per cm³ lower the mean conductivity by 58% in r²SCAN, 59% in HSE06 and 59% in PBEsol. So the methods agree closely on the added resistivity, whose largest value is 1.06 times the smallest. Beside that of the B that it replaces, the guest's mean stiffness is 16% higher in r²SCAN, 12% higher in HSE06 and 12% higher in PBEsol. In every method the change of mass alone scatters more than that of the bonds. The lowest resonance is at 7.4 THz in r²SCAN, 7.4 THz in HSE06 and 7.2 THz in PBEsol.", "structure": {"host": {"cell_in_Å": {"r²SCAN": {"a": 3.613}, "HSE06": {"a": 3.597}, "PBEsol": {"a": 3.607}}, "sites_in_r²SCAN": [["B", "4a", 0.0, 0.0, 0.0], ["N", "4c", 0.25, 0.25, 0.25]], "starting_structure": "a measured one from the Crystallography Open Database"}, "the_guest's_place_in_r²SCAN_as_fractions_of_the_cell": [0.0, 0.0, 0.0], "nearby_atoms_in_r²SCAN_in_Å_from_the_guest_with_x_along_a_and_y_in_the_plane_of_a_and_b": [["Ga", 0.0, 0.0, 0.0], ["N", 1.03, 1.03, 1.03], ["N", -1.03, -1.03, 1.03], ["N", -1.03, 1.03, -1.03], ["N", 1.03, -1.03, -1.03], ["B", 1.85, 1.85, 0.02], ["B", -1.85, -1.85, 0.02], ["B", -1.85, 0.02, -1.85], ["B", -0.02, 1.85, -1.85], ["B", 1.85, 0.02, 1.85], ["B", -0.02, -1.85, 1.85], ["B", 1.85, -1.85, -0.02], ["B", 0.02, -1.85, -1.85], ["B", 1.85, -0.02, -1.85], ["B", -1.85, 1.85, -0.02], ["B", -1.85, -0.02, 1.85], ["B", 0.02, 1.85, 1.85]]}, "notes": {"on all the methods": ["These values are for this defect alone, spread at random, with no clusters or precipitates. The higher concentrations may be far more than the crystal can dissolve.", "Spin–orbit coupling is left out.", "In r²SCAN, the added resistivity at 1e20 per cm³ changes by 1.7% without the finest mesh of wavevectors, by relaxation times, and by 0.39% if the second neighbours' own force constants come from the strain alone.", "The pure crystal's own force constants and scattering rates were calculated once beforehand, in 86 core-hours, which the runs below leave out."]}, "run_times": ["r²SCAN relaxation in VASP (64 atoms): 270 s on 32 vCPUs (AMD EPYC).", "r²SCAN relaxation in VASP, 2 runs (64 to 216 atoms): 107 to 1,558 s each on 16 vCPUs (AMD EPYC).", "r²SCAN force constants in VASP, 2 runs (64 to 216 atoms): 320 to 2,316 s each on 16 vCPUs (AMD EPYC, Intel Xeon).", "the change in the force constants, and the supercell's stability, 4 runs: 1 to 2 s each on 4 vCPUs (AMD EPYC, Intel Xeon).", "the T-matrix, and the Boltzmann equation in phono3py, 3 runs: 272 to 415 s each on 16 vCPUs (AMD EPYC, Intel Xeon).", "the scattering's phase shifts, for any resonances, 3 runs: 105 to 111 s each on 16 vCPUs (AMD EPYC).", "HSE06 relaxation in VASP (64 atoms): 129 s on 16 vCPUs (AMD EPYC).", "HSE06 force constants in VASP (64 atoms): 675 s on 16 vCPUs (AMD EPYC).", "PBEsol relaxation in VASP (64 atoms): 22 s on 16 vCPUs (Intel Xeon).", "PBEsol force constants in VASP (64 atoms): 157 s on 16 vCPUs (AMD EPYC)."]}